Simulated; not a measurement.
{"formula": "Sr3Au2Sn7", "space_group": "P2/m", "property": "Mössbauer parameters", "of": {"nucleus": "119Sn"}, "method": {"name": "r²SCAN", "program": "dft", "known_error": "In our tests its isomer shifts missed 27 measured ones by 0.12 mm/s on average, and its splittings were typically a quarter off, and too large for tin(II)."}, "notes": ["The parameters are for atoms at rest. Velocities are for the γ ray of 23.87 keV. The splitting has the sign of eQVzz, for the excited level's tabulated quadrupole moment Q of −132 mb (Stone, IAEA, INDC(NDS)-0833, 2021). A site's number counts its element's sites in the structure's order.", "The isomer shift is against CaSnO₃ or SnO₂, from the density at the nucleus by a straight line that is fitted to the measured shifts of 27 sites. How well it ranks similar crystals hasn't been tested.", "Spin–orbit coupling is left out, which can move the gradients at and beside Au and Sn. In our tests it moved some heavy elements' by next to nothing, and Bi's in Bi₂Se₃ by over half.", "Where the asymmetry is near 1, the signs and Vzz's axis say little.", "The remaining notes are on the crystal's structure and ground state.", "r²SCAN puts grey tin, the reference for Sn, about 0.1 eV per atom too far below white tin, the metal (against the real difference in Mehl et al., arXiv:2010.07168). So a metal's formation energy can be about 0.1 eV too high for each Sn atom, as our fit to measured intermetallics also finds, with a wide scatter. That changes its energy above the hull only where elemental Sn is a competing phase."], "values": {"sites": {"Sn1": {"isomer_shift_mm_per_s": 2.74, "quadrupole_splitting_mm_per_s": -1.22, "Vzz_1e21_V_per_m2": 14.7, "asymmetry": 0.02, "Vzz_axis": "at 90° to its shortest bond (to Sr)"}, "Sn2": {"isomer_shift_mm_per_s": 1.99, "quadrupole_splitting_mm_per_s": -0.95, "Vzz_1e21_V_per_m2": 11.2, "asymmetry": 0.38, "Vzz_axis": "along a"}, "Sn3": {"isomer_shift_mm_per_s": 2.37, "quadrupole_splitting_mm_per_s": 1.16, "Vzz_1e21_V_per_m2": 12.1, "asymmetry": 0.98}, "Sn4": {"isomer_shift_mm_per_s": 2.43, "quadrupole_splitting_mm_per_s": 1.2, "Vzz_1e21_V_per_m2": -13.1, "asymmetry": 0.81, "Vzz_axis": "at 58° to its shortest bond (to Au)"}}, "mean_isomer_shift_mm_per_s": 2.33}, "structure": {"cell": {"a": 4.787, "b": 4.789, "c": 14.918, "beta": 99.21}, "sites": [["Sr", "1a", 0, 0, 0], ["Sr", "2n", 0.3196, 0.5, 0.6394], ["Au", "2m", 0.1341, 0, 0.2667], ["Sn", "1e", 0.5, 0.5, 0], ["Sn", "2m", 0.2241, 0, 0.4478], ["Sn", "2m", 0.4158, 0, 0.8322], ["Sn", "2n", 0.0834, 0.5, 0.167]], "relaxed_in": "r²SCAN", "starting_structure": "a calculated one from the Alexandria database"}, "ground_state": {"method": "r²SCAN", "program": "dft", "energy_above_hull_meV_per_atom": 59, "magnetic_order": "none"}, "notes_on_the_results": {"notes": ["At Sn3 the asymmetry is so near 1 that the quadrupole splitting and Vzz have no sign.", "By Löwdin's projections, Sn1's valence shell holds 1.54 s and 2.36 p electrons, of which the p orbital along the axis of Vzz holds 0.67 electrons, and the two across it 0.85 each on average; Sn3's valence shell holds 1.52 s and 2.70 p electrons, of which the p orbital along the axis of Vzz holds 1.02 electrons, and the two across it 0.84 each on average; Sn4's valence shell holds 1.53 s and 2.65 p electrons, of which the p orbital along the axis of Vzz holds 1.01 electrons, and the two across it 0.82 each on average. These counts move charge from anions to cations, so they compare only between sites with like neighbours, and to about 0.03 electron. In our tests an imbalance of under 0.2 electron followed the gradient poorly. In a few test crystals an s electron was worth about +3.6 mm/s of shift, and a p electron −0.4.", "The remaining notes are on the crystal's structure and ground state.", "The crystal's structure is within 0.1 Å of space group Cmmm."]}, "run_times": {"this_property": ["r²SCAN single point with electric field gradients, 2 runs (12 atoms): 20 s (288 k-points) and 25 s (572 k-points) on 16 vCPUs (AMD EPYC).", "r²SCAN single point (12 atoms, 270 k-points): 21 s on 16 vCPUs (AMD EPYC).", "Together these used 18 vCPU-minutes."]}}